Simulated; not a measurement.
{"formula": "SrAl4", "space_group": "I4/mmm", "property": "Bader charges", "method": {"name": "r²SCAN, with Bader's analysis of the density", "program": "our DFT code", "known_error": "In our tests on over 100 crystals, our DFT code's and VASP's mean charges of an element differed by 0.01 e in the median, and by about 0.3 e at most, in perchlorates, where our DFT code's match a calculation with all the electrons."}, "notes": ["Sites are numbered by element in the order of the structure's list, and are given only where an element's atoms differ by 0.05 e or more.", "A Bader charge is not an oxidation state: in a salt it's usually smaller, and in an alloy it also counts how the atoms share the space.", "Our own script averages the atoms' charges, and gives any maximum of the density on a bond between two like atoms of a non-metal or metalloid to those atoms.", "Electrons between the atoms, as in an electride, count as an atom's unless the density has a maximum there."], "structure": {"cell": {"a": 4.455, "c": 11.207}, "sites": [["Sr", "2a", 0, 0, 0], ["Al", "4d", 0, 0.5, 0.25], ["Al", "4e", 0, 0, 0.3833]], "relaxed_in": "r²SCAN", "starting_structure": "a calculated one from the Materials Project"}, "values": {"mean_charges_e": {"Sr": 1.34, "Al": -0.33}, "charges_of_unlike_sites_e": {"Al1": -0.12, "Al2": -0.55}, "mean_basin_volumes_Å3": {"Sr": 19.8, "Al": 22.9}}, "ground_state": {"method": "r²SCAN", "program": "our DFT code", "energy_above_hull_meV_per_atom": 0, "magnetic_order": "none"}, "run_times": {"this_property": ["Our DFT code, r²SCAN single point with Bader charges (5 atoms, 864 k-points): 6 s on 4 vCPUs (AMD EPYC)."]}}